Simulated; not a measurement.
{"formula": "Ca3PI3", "space_group": "I4_132", "property": "refractive index and optical absorption", "method": {"name": "r²SCAN+rVV10 by independent particles, moved to HSE06's gap, without excitons, local fields, phonons or spin–orbit coupling", "program": "dft", "known_error": "In our tests on 54 crystals with direct gaps over 1.2 eV, it missed the refractive index measured below the gap by 3% on average, while Abbe numbers were about a quarter too high, and absorption near the edge was often only half the measured."}, "notes": ["If p, d or f levels of I form a band edge, spin–orbit coupling mixes them, which can brighten a weak or forbidden transition, though not one that parity forbids.", "The onsets share the error of HSE06's gap. In our tests on 150 semiconductors to which it gave 1 to 4 eV, HSE06 missed the measured gap by 0.3 eV on average, and was up to about 1 eV too narrow in ionic ones.", "The remaining notes are on the crystal's structure and ground state.", "The gap in r²SCAN+rVV10 is typically 20 to 30% too narrow, by our tests."], "caution": "Some of these results are doubtful; see the notes after them.", "values": {"refractive_index_at_long_wavelengths": 2.17, "electronic_permittivity": 4.72, "refractive_index_at_589_nm": 2.3, "abbe_number": 11, "onset_of_direct_absorption_at_1_per_μm_eV": 3.1, "onset_above_band_gap_eV": 0.2, "onset_of_direct_absorption_at_10_per_μm_eV": 3.43, "direct_absorption_at_589_nm_per_μm": 0, "efficiency_of_an_ideal_solar_cell_0.5_μm_thick_by_direct_absorption_percent": 3.8}, "structure": {"cell": {"a": 12.262}, "sites": [["Ca", "24g", 0.125, 0.1083, 0.3583], ["P", "8a", 0.125, 0.125, 0.125], ["I", "24h", 0.125, 0.3803, 0.8697]], "relaxed_in": "r²SCAN+rVV10", "starting_structure": "a measured one from the Crystallography Open Database"}, "ground_state": {"method": "r²SCAN+rVV10", "program": "dft", "energy_above_hull_meV_per_atom": 0, "magnetic_order": "none"}, "notes_on_the_results": {"notes": ["Every transition is moved up by 0.51 eV, which makes the least direct gap 2.90 eV, as in HSE06. That is also its band gap.", "The transition across r²SCAN+rVV10's least direct gap, at Γ, is weak: its Kane energy 2|p|²/m is 0.05 eV, as a mean over polarisations. Several states lie at each end, and the Kane energy is summed over those at one end. The first transition at that point whose mean Kane energy is 1 eV or more lies 0.36 eV higher.", "Up to 10 eV, the mean ε₂, smoothed by 0.1 eV, has peaks of 3.0 at 3.9 eV, 5.4 at 5.3 eV, 7.2 at 7.1 eV and 7.2 at 7.7 eV.", "Sunlight (AM1.5G) offers 2.5 mA/cm² above the band gap of 2.90 eV, of which a film 500 nm thick on a mirror, with no reflection at its front, absorbs 1.6. With only the radiative loss of a perfect absorber with that gap, a film's efficiency would be 3.8%.", "Spin–orbit coupling, which is left out, narrows the least direct gap by 0.08 eV, and may move the onsets by as much."]}, "run_times": {"this_property": ["HSE06 single point with band energies (28 atoms, 3×3×3 k-mesh, bands at 3 k-points): 69 s on 32 vCPUs (AMD EPYC).", "r²SCAN+rVV10 single point with independent-particle optics (28 atoms, 3×3×3 k-mesh, 390 bands, k·p interpolation between the k-points): 4.0 min on 4 vCPUs (AMD EPYC).", "r²SCAN+rVV10 single point with independent-particle optics (28 atoms, 3×3×3 k-mesh, 1 k-point for the optics, 115 empty bands): 2.2 min on 4 vCPUs (AMD EPYC).", "Together these used 62 vCPU-minutes."]}}